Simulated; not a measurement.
{"formula": "Ti2AlC", "space_group": "R-3m", "property": "phonon-limited electrical resistivity", "method": {"name": "Harmonic phonons and their coupling to the electrons by linear response in r²SCAN, without spin–orbit coupling, and then the Boltzmann equation, whose result our own script scales to the converged plasma energy", "program": "dft", "known_error": "In our tests it gave 0.35 to 1.6 times the measured resistivities of 37 compounds, and typically 0.85 times."}, "notes": ["The mesh of phonons stands for a supercell 11 Å wide. The electrons' smearing of 0.4 eV, with which the phonons were calculated, can hide a weak charge-density wave. For the sums over the Fermi surface, the phonons and their coupling were interpolated onto a much denser mesh.", "The resistivity that is given without an axis is the inverse of the conductivity's mean over directions, the mean free path is a mean too, and the plasma energy a root mean square.", "The wire is a square one along the best of three directions at right angles, whose walls scatter every electron diffusely. Wires in other directions may differ: in our two tests on cubic metals, they gave up to 7% more in NiAl, and about twice as much in ReO₃.", "In our tests on 20 superconductors, λ in r²SCAN was typically 1.5 times the value inferred from experiment."], "caution": "Some of these results are doubtful; see the notes after them.", "structure": {"cell": {"a": 3.056, "c": 20.656}, "sites": [["Ti", "6c", 0, 0, 0.2221], ["Al", "3a", 0, 0, 0], ["C", "3b", 0, 0, 0.5]], "relaxed_in": "r²SCAN", "starting_structure": "a calculated one from the Alexandria database"}, "values": {"resistivity_300K_microohm_cm": 14, "resistivity_by_axis_300K_microohm_cm": {"a": 11, "c": 51}, "resistivity_rise_300K_percent_per_K": 0.44, "resistivity_77K_microohm_cm": 1.0, "resistivity_of_8nm_wire_along_best_of_three_axes_300K_microohm_cm": 19, "current_weighted_mean_free_path_300K_nm": 13, "drude_lifetime_300K_fs": 24, "electronic_thermal_conductivity_by_wiedemann_franz_300K_W_per_m_K": 51, "plasma_energy_eV": 3.7, "plasma_energy_by_axis_eV": {"a": 4.3, "c": 2.0}, "root_mean_square_fermi_speed_1e6_m_per_s": 0.5, "states_of_both_spins_at_fermi_level_per_eV_per_atom": 0.3, "electron_phonon_coupling_lambda": 0.19, "transport_electron_phonon_coupling": 0.21, "phonon_energy_below_which_half_of_the_transport_coupling_lies_meV": 32, "phonon_energy_below_which_half_of_the_resistivity_at_77K_lies_meV": 21}, "measured": ["Measured on Ti2AlC (P63/mmc): resistivity 23 μΩ cm (300 K).", "Measured on Ti2AlC (P63/mmc): resistivity 36 μΩ cm (295 K).", "Measured on Ti2AlC (P63/mmc): resistivity 22.6 μΩ cm (298 K, electrical conductivity).", "Measured on Ti2AlC (P63/mmc): resistivity 40 μΩ cm (ceramic).", "Measured on Ti2AlC (P63/mmc): resistivity 22.7 μΩ cm (ceramic).", "Measured on Ti2AlC (MAX phase): resistivity 36 μΩ cm (300 K, residual resistivity ratio 4.9)."], "ground_state": {"method": "r²SCAN", "program": "dft", "energy_above_hull_meV_per_atom": 47, "magnetic_order": "none"}, "notes_on_the_results": {"notes": ["In μΩ cm, the resistivity is 1207 times the transport coupling, λ_tr, over the square of the plasma energy in eV, times 0.83 for how fully 300 K excites the phonons, and times 0.97 for the rest: the current favours the states that scatter least, and the bands change within kT of the Fermi level. The rise with temperature and the value at 77 K are by Ziman's formula, which at 77 K lay 10 to 80% above the full Boltzmann equation in our tests.", "The mean free path isn't scaled to the converged plasma energy, and its convergence with the mesh for the Fermi surface wasn't checked. With an eighth of the points on the mesh for the Fermi surface, the resistivity comes out within 1%, and the wire's differs by under 1%. The full mesh's density of states is within 3% of the converged one. The phonons' own mesh wasn't refined. The phonons were calculated directly at none of the wavevectors that would double the primitive cell, so an instability there could be missed.", "The remaining notes are on the crystal's structure and ground state.", "The crystal lies 47 meV per atom above another structure of this formula, one from the Materials Project in space group P6_3/mmc."]}, "run_times": {"this_property": ["r²SCAN single point (4 atoms, 200 k-points): 5 s on 4 vCPUs (Intel Xeon).", "r²SCAN relaxation (4 atoms, 722 k-points, 2 steps): 12 s on 4 vCPUs (Intel Xeon).", "r²SCAN relaxation (4 atoms, 4,624 k-points, 2 steps): 4 s on 16 vCPUs (AMD EPYC).", "r²SCAN DFPT electron–phonon coupling with its ground state, Boltzmann resistivity and Eliashberg equations (4 atoms, 675 k-points, 25-point q-mesh, 12,800-point fine k- and q-mesh): 17 min on 16 vCPUs (AMD EPYC).", "Together these used 4.6 vCPU-hours."]}}